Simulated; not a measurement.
{"formula": "HfZrAu4", "space_group": "P4/mmm", "property": "Bader charges", "method": {"name": "r²SCAN, with Bader's analysis of the density", "program": "our DFT code", "known_error": "In our tests on over 100 crystals, our DFT code's and VASP's mean charges of an element differed by 0.01 e in the median, and by about 0.3 e at most, in perchlorates, where our DFT code's match a calculation with all the electrons."}, "notes": ["A Bader charge is not an oxidation state: in a salt it's usually smaller, and in an alloy it also counts how the atoms share the space.", "Our own script averages the atoms' charges, and gives any maximum of the density on a bond between two like atoms of a non-metal or metalloid to those atoms.", "Electrons between the atoms, as in an electride, count as an atom's unless the density has a maximum there.", "The values leave out spin–orbit coupling."], "caution": "The crystal's structure or ground state is in some doubt; see the notes after the results.", "values": {"mean_charges_e": {"Hf": 1.86, "Zr": 1.77, "Au": -0.91}, "mean_basin_volumes_Å3": {"Hf": 13.1, "Zr": 13.5, "Au": 21.2}}, "structure": {"cell": {"a": 3.563, "c": 8.772}, "sites": [["Hf", "1a", 0, 0, 0], ["Zr", "1d", 0.5, 0.5, 0.5], ["Au", "2g", 0, 0, 0.3297], ["Au", "2h", 0.5, 0.5, 0.1653]], "relaxed_in": "r²SCAN", "starting_structure": "a calculated one from the Alexandria database"}, "ground_state": {"method": "r²SCAN", "program": "our DFT code", "energy_above_hull_meV_per_atom": 0, "magnetic_order": "ferromagnetic", "kind_of_order_is_decided_in_this_method": false}, "notes_on_the_results": {"notes": ["The remaining notes are on the crystal's structure and ground state.", "The magnetic order is undecided, since the lowest states are too close to rank with confidence. DFT often gives a metal weak moments that the real one lacks, so this one's may not be real."]}, "run_times": {"this_property": ["Our DFT code, r²SCAN single point with Bader charges (6 atoms, 784 k-points, spin-polarised): 72 s on 4 vCPUs (AMD EPYC)."]}}